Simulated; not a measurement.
{"formula": "Ba2PtAmO6", "space_group": "C2/m", "property": "refractive index and optical absorption", "method": {"name": "r²SCAN by independent particles, moved to HSE06's gap, without excitons, local fields, phonons or spin–orbit coupling", "program": "dft", "known_error": "We have no test on magnets, and in our tests on 54 other crystals with direct gaps over 1.2 eV, it missed the refractive index measured below the gap by 3% on average."}, "notes": ["Spin–orbit coupling, which is left out, splits a partly filled f shell, and may change the gap and this spectrum markedly.", "The onsets share the error of HSE06's gap. We have no test on such magnets, and in our tests on four magnetic dioxides of actinides HSE06 missed the measured gap by 0.3 eV on average.", "Coordinates of k are in the reciprocal axes of the conventional cell.", "The remaining notes are on the crystal's structure and ground state.", "Nearly all the compounds of Am from which the hull is built are copies of like elements' compounds, so a missing competing phase is likelier than usual.", "A partly filled 5f shell has several states in r²SCAN, and a calculation can end in one that is up to 0.1 eV per atom above the lowest, with another gap and another ranking of the magnetic orders. An order of the 5f electrons can distort a crystal far more here than it really does: in our tests it strained a cubic one by 3.5%. In our tests against measurement, r²SCAN bound trivalent americium too weakly, by about 0.8 eV for each Am atom, and tetravalent by 0.4. So it can make americium divalent where it really isn't.", "The ground state's moments on americium are the spins alone, without the orbital moments that spin–orbit coupling brings. In trivalent americium, the usual kind, the orbital moment cancels the spin, so americium may really have no moment.", "r²SCAN puts the filled 5f levels of americium too high and the empty ones too low, so the real gap may be much wider than r²SCAN's, as it was by 1.5 to 2 eV in our tests of three dioxides.", "r²SCAN can choose the wrong magnetic order, or give one to a crystal that really has none."], "caution": "Some of these results are doubtful; see the notes after them.", "values": {"refractive_index_at_long_wavelengths": 2.41, "electronic_permittivity": 5.79, "refractive_index_at_589_nm": 2.74, "refractive_index_at_589_nm_by_polarisation": {"at 33° from c": 2.64, "at 13° from a": 2.79, "along b": 2.8}, "birefringence_at_long_wavelengths": 0.043, "birefringence_at_589_nm": 0.162, "abbe_number": null, "onset_of_direct_absorption_at_1_per_μm_eV": 2.18, "onset_above_band_gap_eV": 0.09, "onset_of_direct_absorption_at_10_per_μm_eV": 2.37, "direct_absorption_at_589_nm_per_μm": 0, "efficiency_of_an_ideal_solar_cell_0.5_μm_thick_by_direct_absorption_percent": 18.2}, "structure": {"cell": {"a": 10.293, "b": 5.944, "c": 10.295, "beta": 109.57}, "sites": [["Ba", "4i", 0.1238, 0, 0.3744], ["Ba", "4i", 0.3741, 0, 0.1258], ["Pt", "4i", 0.25, 0, 0.7499], ["Am", "2a", 0, 0, 0], ["Am", "2d", 0, 0.5, 0.5], ["O", "4i", 0.142, 0, 0.8838], ["O", "4i", 0.3591, 0, 0.6215], ["O", "8j", 0.1222, 0.2405, 0.636], ["O", "8j", 0.1267, 0.2581, 0.1376]], "relaxed_in": "r²SCAN", "starting_structure": "a guess, made by putting other elements into another crystal's structure, with its cell estimated from like compounds, by learned potentials and a fit to DFT's volumes"}, "ground_state": {"method": "r²SCAN", "program": "dft", "energy_above_hull_meV_per_atom": 0, "magnetic_order": "ferrimagnetic"}, "notes_on_the_results": {"notes": ["Every transition is moved up by 1.49 eV, which makes the least direct gap 2.13 eV, as in HSE06. The band gap in HSE06 is 2.09 eV, and without a phonon or the flip of a spin nothing is absorbed between the two.", "The transition across r²SCAN's least direct gap, at a point near k = (0, 0.45, 0.5), is weak: its Kane energy 2|p|²/m is 0.01 eV, as a mean over polarisations. No transition at that point up to 3.0 eV higher has a mean Kane energy of 1 eV.", "Some polarisation reaches 1 per μm at 2.15 eV, and at 2.23 eV all of them do, a spread of 0.09 eV. The first polarisation lies along a and the last perpendicular to the ab plane, 90° apart.", "Up to 9 eV, the mean ε₂, smoothed by 0.1 eV, has peaks of 4.0 at 2.5 eV, 5.2 at 4.1 eV, 4.5 at 5.9 eV and 6.2 at 7.6 eV.", "The mean index doesn't rise from 656 nm to 486, where it is 2.61 and 2.59, so it has no Abbe number.", "Sunlight (AM1.5G) offers 12.6 mA/cm² above the band gap of 2.09 eV, of which a film 500 nm thick on a mirror, with no reflection at its front, absorbs 11.0. With only the radiative loss of a perfect absorber with that gap, a film's efficiency would be 18.2%. That is as uncertain as the absorption near the edge.", "The shift exceeds the gap that it corrects, so the strength of the absorption near the edge is uncertain. Where that absorption is strong, the index is uncertain too, even at long wavelengths. In a magnet one shift for all transitions is crude, and those within an ion's own shell, which colour many such crystals, are missing. With Am, spin–orbit coupling could lower the edge by anything from almost nothing to about 1.2 eV, and no value from this spectrum is corrected for that. If p, d or f levels of Pt and Am form a band edge, spin–orbit coupling mixes them, which can brighten a weak or forbidden transition, though not one that parity forbids, and can shrink the spread between polarisations. r²SCAN misplaces the f levels of Am, so the transitions from or to them are unreliable.", "The remaining notes are on the crystal's structure and ground state.", "The crystal's relaxation began in space group Fm-3m with 10 atoms in the primitive cell, and didn't keep that symmetry.", "Its opposed Am moments are equal, as in an antiferromagnet, and it counts as ferrimagnetic only because no symmetry relates their sites.", "Against the structure on which the magnetic orders were first compared, the lowest one's relaxation shifts atoms by up to 0.17 Å."]}, "run_times": {"this_property": ["HSE06 single point with band energies, 2 runs (20 atoms, 24 k-points, bands at 8 k-points, spin-polarised): 6.0 to 19 min each on 16 vCPUs.", "PBEsol+U single point, 2 runs (20 atoms, 15 k-points, spin-polarised): 2.0 to 4.7 min each on 4 vCPUs (Intel Xeon).", "PBEsol+U search for the lowest filling of the orbitals (20 atoms, 15 k-points, spin-polarised, light settings): 16 min on 4 vCPUs (Intel Xeon).", "r²SCAN single point with independent-particle optics, 2 runs (20 atoms, 256 k-points, spin-polarised): 2.1 min (1 k-point for the optics, 81 empty bands) and 61 min (117 empty bands, k·p interpolation between the k-points) on 16 vCPUs.", "Together these used 25 vCPU-hours."]}}